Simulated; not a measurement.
{"formula": "C10H12N4O5S", "space_group": "P1", "property": "Bader charges", "method": {"name": "r²SCAN+rVV10, with Bader's analysis of the density", "program": "our DFT code", "known_error": "In our tests on over 100 crystals, our DFT code's and VASP's mean charges of an element differed by 0.01 e in the median, and by about 0.3 e at most, in perchlorates, where our DFT code's match a calculation with all the electrons."}, "notes": ["Sites are numbered by element in the order of the structure's list, and are given only where an element's atoms differ by 0.05 e or more.", "A Bader charge is not an oxidation state: in a salt it's usually smaller, and in an alloy it also counts how the atoms share the space.", "Our own script averages the atoms' charges, and gives any maximum of the density on a bond between two like atoms of a non-metal or metalloid to those atoms.", "The remaining notes are on the crystal's structure and ground state.", "In a crystal of molecules, the gap in r²SCAN+rVV10 was typically 35 to 45% narrower than by G₀W₀ in our tests."], "structure": {"cell": {"a": 5.15, "b": 7.134, "c": 8.774, "alpha": 110.72, "beta": 96.67, "gamma": 99.23}, "sites": [["C", "1a", 0, 0, 0], ["C", "1a", 0.0089, 0.8772, 0.546], ["C", "1a", 0.0199, 0.1002, 0.5761], ["C", "1a", 0.0502, 0.2895, 0.2551], ["C", "1a", 0.0657, 0.7238, 0.7418], ["C", "1a", 0.1162, 0.1026, 0.1671], ["C", "1a", 0.3089, 0.8039, 0.0244], ["C", "1a", 0.73, 0.7622, 0.5415], ["C", "1a", 0.7411, 0.2261, 0.0029], ["C", "1a", 0.7757, 0.6379, 0.6499], ["H", "1a", 0.0751, 0.8022, 0.4293], ["H", "1a", 0.1771, 0.6028, 0.7274], ["H", "1a", 0.2764, 0.2994, 0.535], ["H", "1a", 0.4329, 0.567, 0.3765], ["H", "1a", 0.4773, 0.2151, 0.8077], ["H", "1a", 0.5205, 0.4341, 0.9833], ["H", "1a", 0.6046, 0.8695, 0.5934], ["H", "1a", 0.6361, 0.6471, 0.735], ["H", "1a", 0.7554, 0.4774, 0.5696], ["H", "1a", 0.7793, 0.4645, 0.2332], ["H", "1a", 0.8873, 0.108, 0.4723], ["H", "1a", 0.9443, 0.1713, 0.6901], ["O", "1a", 0.1518, 0.412, 0.4012], ["O", "1a", 0.1878, 0.8642, 0.6778], ["O", "1a", 0.2878, 0.2026, 0.5902], ["O", "1a", 0.4369, 0.6711, 0.98], ["O", "1a", 0.6094, 0.6383, 0.3726], ["N", "1a", 0.1042, 0.8321, 0.9228], ["N", "1a", 0.5503, 0.2896, 0.9312], ["N", "1a", 0.8149, 0.0551, 0.9164], ["N", "1a", 0.8556, 0.342, 0.1649], ["S", "1a", 0.3583, 0.9867, 0.2295]], "relaxed_in": "r²SCAN+rVV10", "starting_structure": "a measured one from the Crystallography Open Database"}, "values": {"mean_charges_e": {"C": 0.78, "H": 0.26, "O": -1.2, "N": -1.3, "S": 0.26}, "charges_of_unlike_sites_e": {"C1": 1.09, "C2": 0.5, "C3": 0.51, "C4": 1.38, "C5": 0.86, "C6": -0.17, "C7": 1.38, "C8": 0.51, "C9": 1.73, "C10": -0.01, "H1": 0.04, "H2": 0.09, "H3": 0.62, "H4": 0.62, "H5": 0.51, "H6": 0.51, "H7": 0.08, "H8": 0.07, "H9": 0.04, "H10": 0.53, "H11": 0.02, "H12": 0.03, "O1": -1.26, "O2": -1.11, "O3": -1.19, "O4": -1.24, "O5": -1.18, "N1": -1.26, "N2": -1.32, "N3": -1.29, "N4": -1.34}, "mean_basin_volumes_Å3": {"C": 6.8, "H": 4.5, "O": 15.8, "N": 14.3, "S": 25.3}}, "ground_state": {"method": "r²SCAN+rVV10", "program": "our DFT code", "energy_above_hull_meV_per_atom": 192, "magnetic_order": "none"}, "notes_on_the_results": {"notes": ["The basins leave out 3% of the cell, where the density is under 0.001 electrons per bohr³."]}, "run_times": {"this_property": ["Our DFT code, r²SCAN+rVV10 single point with Bader charges (32 atoms, 140 k-points): 26 s on 16 vCPUs (AMD EPYC)."]}}